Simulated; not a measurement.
{"formula": "YRhGa", "space_group": "Pnma", "property": "relaxed structure and formation energy", "method": {"name": "r²SCAN", "program": "dft", "known_error": "On alloys and other crystals with few anions or none in our tests, it missed measured formation enthalpies by 0.05 eV per atom and volumes by 1.5% on average. Its competing phases and elements may have used any of our builds. Put on one zero, their energies agreed within 0.13 meV per atom in nine of ten, but about one magnetic run in fifty ended in another state."}, "notes": ["A learned potential took the relaxation's first steps, and DFT finished it. No distortion of lower symmetry was looked for, except any that an order of spins or orbitals brings, so the crystal may be unstable against one.", "The hull is built from a list of measured and predicted phases of these elements, in the same method. Most of those were relaxed by a learned potential and then loosely by DFT, which in a few left the potential's cell as it was.", "In our tests the cohesive energies of 22 transition metals missed by 0.4 eV per atom on average, and a compound carries its elements' errors in proportion.", "The states at the Fermi level are averaged over about 0.1 eV.", "A crystal with this formula and space group has been made, but this one began from another, predicted structure, and needn't have the same arrangement of atoms.", "The formation energy is relative to hcp Y (ferromagnetic in r²SCAN, unlike the real metal; the moments lower that metal by about 40 meV per Y atom), fcc Rh and α-Ga."], "caution": "Some of these results are doubtful; see the notes after them.", "values": {"formation_energy_eV_per_atom": -0.946, "energy_above_hull_meV_per_atom": 0, "cohesive_energy_eV_per_atom": 5.08, "band_gap_eV": 0.0, "states_at_fermi_level_per_eV_per_atom": 0.66, "unenhanced_sommerfeld_coefficient_mJ_per_K2_per_mol_of_atoms": 1.56, "density_g_per_cm3": 7.63, "volume_Å3_per_atom": 18.96, "magnetic_order": "none", "dimensions_of_bonding": 3, "is_polar": false, "nearest_neighbours_Å": {"Rh–Ga": 2.55, "Y–Rh": 2.93}, "neighbours": {"Y": "6 Rh (4 at 2.93 to 3.00 and 2 at 3.51 Å), 6 Ga at 3.07 to 3.20 Å and 4 Y (2 at 3.58 and 2 at 3.63 Å)", "Rh": "4 Ga (1 at 2.55 and 3 at 2.57 Å), 6 Y (4 at 2.93 to 3.00 and 2 at 3.51 Å) and 2 Rh at 3.32 Å", "Ga": "4 Rh (1 at 2.55 and 3 at 2.57 Å) and 6 Y at 3.07 to 3.20 Å"}, "shortest_distances_of_other_pairs_Å": {"Ga–Ga": 3.89}, "lowest_mixture_of_other_formulas": [{"formula": "Y2Rh2Ga", "space_group": "Immm", "share_of_atoms": 0.58, "formation_energy_eV_per_atom": -0.923, "structure_is_by_analogy": true}, {"formula": "Y2Rh3Ga5", "space_group": "Ibam", "share_of_atoms": 0.29, "formation_energy_eV_per_atom": -0.876, "structure_is_from": "OQMD"}, {"formula": "Y3RhGa5", "space_group": "P-62m", "share_of_atoms": 0.13, "formation_energy_eV_per_atom": -0.841, "structure_is_by_analogy": true}], "energy_above_that_mixture_meV_per_atom": -48}, "structure": {"cell": {"a": 7.094, "b": 4.484, "c": 7.154}, "sites": [["Y", "4c", 0.0158, 0.25, 0.1947], ["Rh", "4c", 0.3414, 0.25, 0.9336], ["Ga", "4c", 0.1984, 0.25, 0.6039]], "relaxed_in": "r²SCAN", "before_relaxation": {"source": "a calculated one from the Open Quantum Materials Database", "space_group": "Pnma", "cell": {"a": 7.078, "b": 4.469, "c": 7.307}, "sites": [["Y", "4c", 0.0101, 0.25, 0.1948], ["Rh", "4c", 0.3369, 0.25, 0.9325], ["Ga", "4c", 0.2004, 0.25, 0.6028]]}}, "notes_on_the_results": {"notes": ["Learned potentials relaxed some other structures of this formula and put them higher, and DFT didn't calculate them, so one may still be lower.", "No lower state came from starting with parallel or opposed spins."]}, "run_times": {"relaxation_and_ground_state": ["The learned potential PET-MAD, first guess at the structure, which DFT may not use (12 atoms): 9 s on 4 vCPUs (AMD EPYC).", "r²SCAN single point, 8 runs (12 atoms): from 9 s (144 k-points, light settings) to 30 s (144 k-points, spin-polarised, light settings) on 4 vCPUs, summing to 2.8 min.", "r²SCAN single point, 4 runs: from 8 s (12 atoms, 400 k-points) to 28 s (24 atoms, 72 k-points, spin-polarised, light settings) on 16 vCPUs (AMD EPYC), summing to 61 s.", "r²SCAN relaxation (12 atoms, 200 k-points, 5 steps): 14 s on 16 vCPUs (AMD EPYC).", "r²SCAN single point with band energies (12 atoms, 192 k-points, bands at 198 k-points): 8 s on 16 vCPUs (AMD EPYC).", "Together these used 34 vCPU-minutes."]}}